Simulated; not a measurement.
{"film": "amorphous Ga–Zn oxide (Ga:Zn = 1:5)", "defect": "an oxygen vacancy", "method": "Plane-wave PAW DFT in VASP 6.6.1, with the potentials In_d, Ga_d_GW, Zn, O and H, at 450 eV, in a periodic amorphous cell of about 72 metal atoms, made self-consistent at the one k-point (¼, ¼, ¼). Each run begins with a rough one in PBEsol, which in a charged cell gives a BRMIX warning, as it starts from neutral atoms. Every run is a single point at a structure that r²SCAN relaxed in our DFT code, in a cell that a learned potential had quenched. A defect's structure is a minimum from a search about one site. It needn't be the lowest there, nor its charge the stable one. The cell has one defect for about 100 O, and a uniform background cancels any charge. Its O are matched to the perfect film's by the least movement, which also names any vacant site, and a distance from the defect is from the nearest of that site and its H. r²SCAN and LAK are meta-GGAs, and HSE06 is a screened hybrid. A shift is a core electron's binding energy, as XPS sees it, less its element's mean in the perfect cell. An initial-state shift has no hole, and is that of the depth of r²SCAN's 1s level, for the metals too. A shift with the hole comes from the cost in total energy of taking an electron from one atom's O 1s, In 3d, Ga 2p or Zn 2p shell and out of the cell, while the valence electrons relax, without spin, and the atoms and the other core electrons are held. That cost less the 1s level's depth is set against its mean over eight O, or two atoms of that metal, drawn at random from the perfect cell, and the difference is added to the initial-state shift. A defect's cell is aligned with the perfect one on the levels of the half of the atoms that lie furthest from the defect. The atoms described are any hydroxyl's O, the nearest metal to any H on metal and, where electrons are trapped, the nearby metal or pair of metals whose spheres gain most s electrons in r²SCAN. Beside an H, those must also match the metals that hold the electrons in our DFT code. If that leaves no O or no metal, the most changed one is added, which is that within 4 Å whose 1s level the defect moves most, up or down. In, Ga and Zn count as bonded to O within 2.65, 2.35 and 2.5 Å, and to H within 2.45, 2.2 and 2.25, and H to O within 1.3.", "film's_making": "The film is modelled by 7 cubic, periodic and stoichiometric cells of 150 atoms, with no surface and no hydrogen of their own. A learned potential cooled each from a melt, at 30 K/ps from 1,900 to 700 K, at no pressure. Most compositions were cooled more slowly, but those like this one then tend to crystallise. 1 more of this film's cells was dropped for beginning to crystallise. r²SCAN relaxed the cells to zero pressure, though a cube keeps a shear stress of about 1 GPa, and aged them: it put a vacancy (neutral, and +2) or a proton at each O, or a hydride beside each metal atom, relaxed, undid that and relaxed again, and kept any form that was over 0.04 eV lower with no O–O or metal–metal bond. A wider search can still find lower ones. A sputtered or ALD film isn't made so, and its structure may differ.", "known_errors": "An initial-state shift can have the wrong sign beside a defect: in our first 450 or so defects, r²SCAN's hole added 0.4 to 1.0 eV at a hydroxyl, and took 0.3 to 1.0 eV from a metal with trapped electrons, 0.2 ± 0.1 from a hydride's metal and 0.1 ± 0.2 from an O beside a vacancy. Beside a charged defect that was alone, with no free carriers, the shifts would be roughly 0.2 eV higher for each positive charge and lower for each negative one, which can be 100% of them, and that isn't added. The few drawn atoms leave the zero of the shifts with a hole unsure by about 0.04 eV, or 8% of a shift of 0.5 eV. In five defects' cells, a cutoff of 600 eV or four k-points moved r²SCAN's shifts by at most 0.01 eV, or 2% of their mean size. Between gases, such shifts were within about 5% of those of PySCF with all electrons, though each metal had only two or three gases. No larger cell was tried, and no second code has repeated a film.", "lab_check": "Against hydroxyls' measured O 1s shifts in eight crystalline hydroxides and oxyhydroxides, r²SCAN's were 14% (0.16 eV) off on average, mostly too small, which passes our bar of 25%. LAK's and HSE06's were 12% off. In amorphous InGaZnO₄, ZnGa₂O₄ and ZnAl₂O₄, seven separations of O 1s from a metal's line, less the same in that metal's own oxide, were 92% (0.23 eV) off in r²SCAN, which misses that bar, though the sources themselves scatter by 0.1 to 0.3 eV. The shifts of metal–metal bonds in GaSe and InSe had the right sign and were 33% too small, but are too few for a test. No shift at a vacancy or a hydride was checked.", "series": "XPS shifts: oxygen vacancies in amorphous Ga–Zn oxide (Ga:Zn = 1:5)", "cell": {"name": "cell 3, site 90", "atoms_with_no_defect": "Ga12 Zn60 O78", "side_Å": 12.41, "film's_density_g/cm³": 5.27}, "charge": "+2", "metals_about_the_vacant_site_in_the_perfect_film": "Zn4", "atoms_within_4_Å_of_the_defect_or_described_below,_by_their_numbers_in_this_cell,_xyz_in_Å": "the vacant site: 0.00 0.00 0.00; Zn 45: 0.82 -0.57 -1.59; O 128: 1.52 1.18 -0.57; Zn 38: -0.06 1.97 0.42; O 127: -0.89 -1.69 -0.92; Zn 22: -2.06 -0.22 -1.05; Zn 58: 0.37 -0.27 2.39; O 117: -2.44 1.15 0.10; O 109: -0.42 1.56 2.30; O 126: 2.12 -0.85 1.69; O 141: -1.06 -1.56 2.21; Ga 0: -0.98 -2.67 0.76; Zn 44: 3.03 0.04 0.14; O 119: 2.36 -1.55 -1.12; O 79: -0.69 2.79 -1.23; O 124: 0.31 0.55 -3.10; Zn 13: 2.05 -2.56 0.58; Zn 39: 1.17 2.22 -2.23; O 85: 0.52 -3.67 0.62; O 107: 1.20 3.41 1.15; O 116: -2.56 -0.37 -2.88; Zn 55: -2.63 2.67 -1.14", "about_this_form": ["A wider search in r²SCAN has since found a lower form at this site and charge."], "atoms": [{"line": "O 1s of atom 127", "is": "the most changed O within 4 Å", "neighbours_(and_how_many_O_each_metal_has)": "Zn at 1.88 Å (3 O), Ga at 1.94 Å (4 O), Zn at 2.13 Å (5 O), Zn at 2.15 Å (4 O)", "from_the_defect_Å": 2.12, "in_the_perfect_film": "Ga at 1.88 Å (4 O), Zn at 1.91 Å (4 O), Zn at 2.04 Å (5 O), Zn at 2.12 Å (5 O)", "moved_from_there_Å": 1.35, "initial-state_shift_in_r²SCAN_eV": 0.73, "of_which_the_change_from_the_perfect_film_eV": 0.77, "shift_with_the_hole_eV": {"r²SCAN": 0.56, "LAK": 0.58, "HSE06": 0.61}}, {"line": "Zn 2p of atom 22", "is": "the most changed metal within 4 Å", "neighbours": "O at 1.83, 1.88 and 1.90 Å; nearest metal Zn at 2.90 Å", "from_the_defect_Å": 2.32, "in_the_perfect_film": "O at 1.91, 1.93, 1.96 and 2.00 Å; nearest metal Zn at 2.91 Å", "moved_from_there_Å": 0.41, "initial-state_shift_in_r²SCAN_eV": 1.12, "of_which_the_change_from_the_perfect_film_eV": 1.32, "shift_with_the_hole_eV": {"r²SCAN": 0.86, "LAK": 0.9, "HSE06": 0.95}}], "other_atoms_within_4_Å": {"columns": "the atom (and its neighbours), its distance from the defect in Å, its initial-state shift in r²SCAN, and the change in that from the perfect film, in eV", "rows": ["Zn 45 (4 O) 1.87 0.57 0.57", "O 128 (Zn5) 2.00 0.04 0.32", "Zn 38 (4 O, was 5 O) 2.02 0.14 0.33", "Zn 58 (4 O, was 5 O) 2.44 0.09 0.21", "O 117 (Zn3, was Zn4) 2.69 0.69 0.53", "O 109 (GaZn3) 2.81 0.31 0.36", "O 126 (Zn4) 2.84 0.04 0.18", "O 141 (GaZn2, was GaZn3) 2.91 -0.13 -0.59", "Ga 0 (4 O) 2.94 -0.42 -0.08", "Zn 44 (5 O) 3.03 -0.29 -0.09", "O 119 (GaZn3) 3.04 -0.20 0.17", "O 79 (GaZn3) 3.13 0.14 -0.08", "O 124 (GaZn3) 3.16 0.19 -0.03", "Zn 13 (4 O) 3.33 -0.58 0.11", "Zn 39 (5 O) 3.36 0.06 -0.11", "O 85 (GaZn2) 3.76 -0.34 0.01", "O 107 (GaZn3) 3.79 0.01 -0.17", "O 116 (GaZn3) 3.87 0.36 0.10", "Zn 55 (4 O) 3.92 -0.05 0.03"]}, "initial-state_shifts_in_r²SCAN_of_the_cell's_77_O": {"mean_change_from_the_perfect_film_of_the_12_within_4_Å_eV": 0.13, "greatest_eV": {"here": 1.09, "at_the_same_sites_in_the_perfect_film": 0.77}, "number_over_+0.8_eV": {"here": 1, "at_the_same_sites_in_the_perfect_film": 0}}, "rough_addition_to_the_shifts_beside_the_defect_if_it_were_alone,_with_no_background_or_free_carriers,_as_a_point_charge_in_the_film's_calculated_static_permittivity_eV": 0.49, "mean_seconds_for_one_hole_on_16_vCPUs,_with_the_last_two_starting_from_r²SCAN's_orbitals": {"the start in PBEsol": 198, "r²SCAN": 216, "LAK": 272, "HSE06": 2082}, "run_times": ["r²SCAN ground state, with core levels and field gradients, in VASP, 2 runs (149 to 150 atoms): 329 to 451 s each on 16 vCPUs (AMD EPYC).", "single points with a core hole in r²SCAN, then LAK, then HSE06, in VASP, 2 runs (149 atoms): 2,690 to 2,848 s each on 16 vCPUs (AMD EPYC).", "LAK ground state, with core levels and field gradients, in VASP (149 atoms): 623 s on 16 vCPUs (AMD EPYC).", "HSE06 ground state, with core levels and field gradients, in VASP (149 atoms): 2,525 s on 16 vCPUs (AMD EPYC)."]}